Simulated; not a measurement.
{"formula": "K3H5P4O14", "space_group": "C2/c", "property": "electric field gradients and quadrupole couplings", "method": {"name": "r²SCAN", "program": "dft", "known_error": "In our tests on 74 crystals, 83 quadrupole couplings of various elements lay typically 10% from the measured ones, and within 25% four times in five, though small ones can be far off."}, "notes": ["The gradients are for atoms at rest. Vzz is the tensor's principal value of largest size. A coupling is the size of eQVzz/h, for the isotope's tabulated quadrupole moment Q (Stone, IAEA, INDC(NDS)-0833, 2021). A site's number counts its element's sites in the structure's order.", "Our tests had no ²H. Where water or a CH₃, NH₃ or NH₄ group turns, a measured coupling is an average, and can be far smaller.", "The remaining notes are on the crystal's structure and ground state.", "The gap in r²SCAN is typically 20 to 30% too narrow, by our tests."], "caution": "Some of these results are doubtful; see the notes after them.", "structure": {"cell": {"a": 17.195, "b": 8.937, "c": 10.949, "beta": 128.98}, "sites": [["K", "4e", 0, 0.4402, 0.25], ["K", "8f", 0.1519, 0.0545, 0.3851], ["H", "4a", 0, 0, 0], ["H", "8f", 0.1733, 0.3196, 0.0532], ["H", "8f", 0.2501, 0.0316, 0.734], ["P", "8f", 0.0323, 0.2392, 0.9844], ["P", "8f", 0.1782, 0.3088, 0.6902], ["O", "8f", 0.0095, 0.0786, 0.9212], ["O", "8f", 0.0688, 0.2534, 0.1478], ["O", "8f", 0.0674, 0.3363, 0.6367], ["O", "8f", 0.1012, 0.3144, 0.9544], ["O", "8f", 0.1738, 0.3152, 0.5502], ["O", "8f", 0.2185, 0.1666, 0.788], ["O", "8f", 0.2374, 0.4424, 0.808]], "relaxed_in": "r²SCAN", "starting_structure": "a measured one from the Crystallography Open Database"}, "values": {"sites": {"K1": {"Vzz_1e21_V_per_m2": 0.88, "asymmetry": 0.26, "Vzz_axis": "at 77° to its shortest bond (to O)", "isotope": "39K", "quadrupole_coupling_size_MHz": 1.29, "highest_NQR_line_MHz": 0.652}, "K2": {"Vzz_1e21_V_per_m2": 1.25, "asymmetry": 0.27, "Vzz_axis": "at 78° to its shortest bond (to O)", "isotope": "39K", "quadrupole_coupling_size_MHz": 1.83, "highest_NQR_line_MHz": 0.924}, "H1": {"Vzz_1e21_V_per_m2": 0.49, "asymmetry": 0.65, "isotope": "2H", "quadrupole_coupling_size_MHz": 0.034, "highest_NQR_line_MHz": 0.031}, "H2": {"Vzz_1e21_V_per_m2": 2.39, "asymmetry": 0.12, "isotope": "2H", "quadrupole_coupling_size_MHz": 0.165, "highest_NQR_line_MHz": 0.129}, "H3": {"Vzz_1e21_V_per_m2": 2.49, "asymmetry": 0.15, "isotope": "2H", "quadrupole_coupling_size_MHz": 0.172, "highest_NQR_line_MHz": 0.135}, "P1": {"Vzz_1e21_V_per_m2": 4.86, "asymmetry": 0.97}, "P2": {"Vzz_1e21_V_per_m2": -5.75, "asymmetry": 0.85}, "O1": {"Vzz_1e21_V_per_m2": 8.62, "asymmetry": 0.62, "isotope": "17O", "quadrupole_coupling_size_MHz": 5.33, "highest_NQR_line_MHz": 1.5}, "O2": {"Vzz_1e21_V_per_m2": 7.51, "asymmetry": 0.19, "isotope": "17O", "quadrupole_coupling_size_MHz": 4.65, "highest_NQR_line_MHz": 1.38}, "O3": {"Vzz_1e21_V_per_m2": 12.7, "asymmetry": 0.59, "isotope": "17O", "quadrupole_coupling_size_MHz": 7.85, "highest_NQR_line_MHz": 2.22}, "O4": {"Vzz_1e21_V_per_m2": 11.3, "asymmetry": 0.81, "isotope": "17O", "quadrupole_coupling_size_MHz": 7.0, "highest_NQR_line_MHz": 1.91}, "O5": {"Vzz_1e21_V_per_m2": 7.54, "asymmetry": 0.19, "isotope": "17O", "quadrupole_coupling_size_MHz": 4.67, "highest_NQR_line_MHz": 1.39}, "O6": {"Vzz_1e21_V_per_m2": 8.6, "asymmetry": 0.21, "isotope": "17O", "quadrupole_coupling_size_MHz": 5.32, "highest_NQR_line_MHz": 1.58}, "O7": {"Vzz_1e21_V_per_m2": 11.7, "asymmetry": 0.73, "isotope": "17O", "quadrupole_coupling_size_MHz": 7.26, "highest_NQR_line_MHz": 2.01}}}, "ground_state": {"method": "r²SCAN", "program": "dft", "energy_above_hull_meV_per_atom": 0, "magnetic_order": "none"}, "notes_on_the_results": {"notes": ["Where the asymmetry is near 1, Vzz's sign and axis say little."]}, "run_times": {"this_property": ["r²SCAN single point with electric field gradients (52 atoms, 72 k-points): 19 s on 16 vCPUs (AMD EPYC)."]}}